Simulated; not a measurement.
{"formula": "Eu2VSbO7", "space_group": "Ima2", "property": "Bader charges", "method": {"name": "r²SCAN, with Bader's analysis of the density", "program": "our DFT code", "known_error": "In our tests on over 100 crystals, our DFT code's and VASP's mean charges of an element differed by 0.01 e in the median, and by about 0.3 e at most, in perchlorates, where our DFT code's match a calculation with all the electrons."}, "notes": ["Sites are numbered by element in the order of the structure's list, and are given only where an element's atoms differ by 0.05 e or more.", "A Bader charge is not an oxidation state: in a salt it's usually smaller, and in an alloy it also counts how the atoms share the space.", "Our own script averages the atoms' charges, and gives any maximum of the density on a bond between two like atoms of a non-metal or metalloid to those atoms.", "Electrons between the atoms, as in an electride, count as an atom's unless the density has a maximum there.", "The values leave out spin–orbit coupling.", "The remaining notes are on the crystal's structure and ground state.", "r²SCAN can make the volume of a compound of divalent Eu 5% too small. It also binds trivalent Eu too weakly, by about 0.6 eV for each Eu atom beyond its usual error, in our test against measurement.", "r²SCAN can give a metal moments that are too large, or that the real one lacks, and can choose the wrong order."], "caution": "The crystal's structure or ground state is in some doubt; see the notes after the results.", "structure": {"cell": {"a": 7.391, "b": 10.363, "c": 7.266}, "sites": [["Eu", "4a", 0, 0, 0], ["Eu", "4b", 0.25, 0.2496, 0.2504], ["V", "4b", 0.25, 0.7463, 0.7333], ["Sb", "4a", 0, 0, 0.5], ["O", "4b", 0.25, 0.0767, 0.5007], ["O", "4b", 0.25, 0.1231, -0.0002], ["O", "4b", 0.25, 0.6844, 0.5043], ["O", "8c", 0.0474, 0.6258, 0.8004], ["O", "8c", 0.0514, 0.625, 0.2]], "relaxed_in": "r²SCAN", "starting_structure": "a guess, made by putting other elements into another crystal's structure, and relaxing or resizing it with learned potentials"}, "values": {"mean_charges_e": {"Eu": 1.94, "V": 2.16, "Sb": 3.06, "O": -1.3}, "charges_of_unlike_sites_e": {"O1": -1.34, "O2": -1.36, "O3": -1.17, "O4": -1.31, "O5": -1.3}, "mean_basin_volumes_Å3": {"Eu": 15.5, "V": 7.4, "Sb": 9.0, "O": 13.1}}, "ground_state": {"method": "r²SCAN", "program": "our DFT code", "energy_above_hull_meV_per_atom": 13, "magnetic_order": "ferromagnetic"}, "notes_on_the_results": {"notes": ["The remaining notes are on the crystal's structure and ground state.", "Its Eu has a moment of about 6 μB, which marks it as trivalent, or nearly so. The real trivalent ion has no moment in its ground state, since its orbital moment, which is left out here, cancels its spin. r²SCAN also puts its one empty majority-spin 4f level at or just above the Fermi level, which closes any real gap or makes it far too narrow.", "The ground state's Fermi level lies about 0.1 eV above a gap of about 0.4 eV, with 2 electrons between them for every 22 atoms. r²SCAN puts europium's filled 4f states too high, which often closes a gap, and then makes its magnetic order unreliable. In that functional the crystal's electrons nearly fill whole bands, so the real one may well be a semiconductor."]}, "run_times": {"this_property": ["Our DFT code, r²SCAN single point with Bader charges (22 atoms, 7×7×7 k-mesh, spin-polarised): 2.3 min on 16 vCPUs (AMD EPYC)."]}}